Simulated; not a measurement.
{"formula": "Sc3Pd3Zn2", "space_group": "P6_3/mcm", "property": "plasma frequency and Fermi velocity", "method": {"name": "r²SCAN", "program": "The DFT code and BoltzTraP2 26.3.1", "known_error": "In our tests on 28 metals, its plasma frequencies missed the measured ones by 13% in the median and were mostly too high, most of all in the magnets Fe and FeSn, at 1.7 and 2.6 times the measured."}, "notes": ["BoltzTraP2 interpolated the bands from 1008 irreducible k-points. The sums over the Fermi surface are at 300 K, without spin–orbit coupling. The plasma frequency is Drude's, unscreened. All electrons are taken to have one mean free path λ, which isn't calculated. Correlations that make electrons heavier are left out."], "structure": {"cell": {"a": 7.837, "c": 5.273}, "sites": [["Sc", "6g", 0.2615, 0, 0.25], ["Pd", "6g", 0.6036, 0, 0.25], ["Zn", "4d", "1/3", "2/3", 0]], "relaxed_in": "r²SCAN", "starting_structure": "a calculated one from the Alexandria database"}, "values": {"plasma_frequency_eV": 3.27, "rms_fermi_velocity_1e5_m_per_s": 2.9, "resistivity_times_mean_free_path_1e-16_ohm_m2": 14.8, "lowest_plasma_frequency_eV": 3.06, "highest_plasma_frequency_eV": 3.65, "resistivity_times_mean_free_path_along_best_axis_1e-16_ohm_m2": 11.5, "resistivity_times_mean_free_path_along_worst_axis_1e-16_ohm_m2": 17.3}, "ground_state": {"method": "r²SCAN", "program": "dft", "energy_above_hull_meV_per_atom": 77, "magnetic_order": "none"}, "notes_on_the_results": {"notes": ["The plasma frequency is 3.06 eV in the ab plane and 3.65 along c, with a root mean square of 3.27. On their own k-mesh, these sums have 0.85 states per eV and atom at the Fermi level.", "The resistivity times λ is 17.3 × 10⁻¹⁶ Ω m² in the ab plane and 11.5 along c, with a harmonic mean of 14.8."]}, "run_times": {"this_property": ["r²SCAN single point with band energies, 10 runs (16 atoms, 200 k-points): from 9 s (bands at 190 k-points) to 63 s (bands at 320 k-points) on 16 vCPUs, summing to 6.0 min.", "BoltzTraP2, band interpolation and Boltzmann transport, 5 runs (16 atoms, 10 bands): from 3 s (35 irreducible k-points) to 10 s (1,008 irreducible k-points) on 4 vCPUs (AMD EPYC), summing to 25 s.", "Together these used 98 vCPU-minutes."]}}